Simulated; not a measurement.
{"formula": "C32H32CuN2O10", "space_group": "P-1", "property": "refractive index and optical absorption", "method": {"name": "r²SCAN+rVV10 by independent particles, moved to HSE06's gap, without excitons, local fields, phonons or spin–orbit coupling", "program": "dft", "known_error": "We have no test on magnets, and in our tests on 54 other crystals with direct gaps over 1.2 eV, it missed the refractive index measured below the gap by 3% on average."}, "notes": ["In a magnet one shift for all transitions is crude, and those within an ion's own shell, which colour many such crystals, are missing. Local fields would lower the index and the absorption most for light polarised perpendicular to its chains.", "The onsets share the error of HSE06's gap. In our tests on nine magnetic oxides of copper, HSE06's gap was always wider than the measured one, by 1.4 eV on average.", "Coordinates of k are in the reciprocal axes of the conventional cell.", "The remaining notes are on the crystal's structure and ground state.", "r²SCAN binds monovalent Cu in oxides too weakly against divalent Cu and the metal, by about 0.1 eV for each Cu atom in our test against measurement. So it makes Cu₂O unstable against CuO and Cu, though the real one is stable.", "Without a U, the gap in r²SCAN+rVV10 of a compound with moments on an open d shell can be several times too narrow.", "r²SCAN+rVV10 can choose the wrong magnetic order, or give one to a crystal that really has none."], "caution": "The crystal's structure or ground state is in some doubt; see the notes after the results.", "structure": {"cell": {"a": 5.739, "b": 10.925, "c": 11.958, "alpha": 78.21, "beta": 77.85, "gamma": 78.41}, "sites": [["N", "2i", 0.1535, 0.1519, 0.9855], ["H", "2i", 0.0639, 0.0538, 0.3522], ["H", "2i", 0.0847, 0.7398, 0.118], ["H", "2i", 0.0589, 0.4612, 0.8747], ["H", "2i", 0.174, 0.0318, 0.592], ["H", "2i", 0.2093, 0.845, 0.4652], ["H", "2i", 0.2553, 0.2283, 0.5375], ["H", "2i", 0.3238, 0.4574, 0.2552], ["H", "2i", 0.3557, 0.8596, 0.3197], ["H", "2i", 0.3754, 0.4266, 0.5514], ["H", "2i", 0.3336, 0.5724, 0.9146], ["H", "2i", 0.3845, 0.7033, 0.635], ["H", "2i", 0.3321, 0.2322, 0.3229], ["H", "2i", 0.4079, 0.0595, 0.0875], ["H", "2i", 0.4466, 0.658, 0.2686], ["H", "2i", 0.4194, 0.8604, 0.7062], ["H", "2i", 0.4185, 0.7534, 0.917], ["Cu", "1a", 0, 0, 0], ["C", "2i", 0.0032, 0.0316, 0.6532], ["C", "2i", 0.0335, 0.4978, 0.6496], ["C", "2i", 0.0566, 0.0125, 0.7747], ["C", "2i", 0.0597, 0.2626, 0.9266], ["C", "2i", 0.1055, 0.7294, 0.3665], ["C", "2i", 0.1039, 0.6173, 0.661], ["C", "2i", 0.1269, 0.2959, 0.5842], ["C", "2i", 0.143, 0.3739, 0.9219], ["C", "2i", 0.1817, 0.8503, 0.3762], ["C", "2i", 0.1984, 0.5269, 0.3005], ["C", "2i", 0.1961, 0.408, 0.5918], ["C", "2i", 0.2664, 0.6391, 0.3083], ["C", "2i", 0.3374, 0.1499, 0.0399], ["C", "2i", 0.3336, 0.3735, 0.9781], ["C", "2i", 0.417, 0.492, 0.9712], ["C", "2i", 0.4323, 0.2569, 0.0377], ["O", "2i", 0.0359, 0.2993, 0.2917], ["O", "2i", 0.1044, 0.9358, 0.1499], ["O", "2i", 0.2482, 0.9453, 0.8005], ["O", "2i", 0.3323, 0.6247, 0.6189], ["O", "2i", 0.485, 0.1949, 0.3495]], "relaxed_in": "r²SCAN+rVV10", "starting_structure": "a measured one from the Crystallography Open Database"}, "values": {"refractive_index_at_long_wavelengths": 1.75, "electronic_permittivity": 3.05, "refractive_index_at_589_nm": 1.8, "refractive_index_at_589_nm_by_polarisation": {"nearly perpendicular to the ab plane": 1.62, "at 38° from a": 1.74, "at 27° from b": 2.0}, "birefringence_at_long_wavelengths": 0.316, "birefringence_at_589_nm": 0.379, "abbe_number": 20, "onset_of_direct_absorption_at_1_per_μm_eV": 3.82, "onset_above_band_gap_eV": 0.82, "onset_of_direct_absorption_at_10_per_μm_eV": 4.04, "direct_absorption_at_589_nm_per_μm": 0, "efficiency_of_an_ideal_solar_cell_0.5_μm_thick_by_direct_absorption_percent": 0.5}, "ground_state": {"method": "r²SCAN+rVV10", "program": "dft", "energy_above_hull_meV_per_atom": 163, "magnetic_order": "ferromagnetic", "kind_of_order_is_decided_in_this_method": false}, "notes_on_the_results": {"notes": ["Every transition is moved up by 1.48 eV, which makes the least direct gap 3.00 eV, as in HSE06. That is also its band gap.", "The transition across r²SCAN+rVV10's least direct gap, at the zone-boundary point k = (0.5, 0, 0.5), is weak: its Kane energy 2|p|²/m is 0.01 eV, as a mean over polarisations. The first transition at that point whose mean Kane energy is 1 eV or more lies 0.88 eV higher.", "Direct absorption that is under 1 per μm, but can still matter in a thick piece, begins at the least direct gap of 3.00 eV.", "Some polarisation reaches 1 per μm at 3.79 eV, and at 4.39 eV all of them do, a spread of 0.60 eV. The first polarisation lies at 36° from b and the last at 41° from a, 88° apart.", "Up to 10 eV, the mean ε₂, smoothed by 0.1 eV, has peaks of 1.9 at 4.5 eV, 3.1 at 5.7 eV, 2.7 at 6.7 eV and 1.2 at 8.3 eV.", "Sunlight (AM1.5G) offers 1.9 mA/cm² above the band gap of 3.00 eV, of which a film 500 nm thick on a mirror, with no reflection at its front, absorbs 0.2. With only the radiative loss of a perfect absorber with that gap, a film's efficiency would be 0.5%.", "The remaining notes are on the crystal's structure and ground state.", "Its volume ends 6% smaller than in the measured structure from which it began. The calculation leaves out thermal and zero-point expansion.", "The magnetic order is undecided, since the lowest states are too close to rank with confidence."]}, "run_times": {"this_property": ["HSE06 single point with band energies (77 atoms, 12 k-points, bands at 5 k-points, spin-polarised): 82 s on 32 vCPUs (AMD EPYC).", "r²SCAN+rVV10 single point with independent-particle optics (77 atoms, 64 k-points, 302 bands, k·p interpolation between the k-points, spin-polarised): 4.3 min on 16 vCPUs (AMD EPYC).", "r²SCAN+rVV10 single point with independent-particle optics (77 atoms, 64 k-points, 1 k-point for the optics, 98 empty bands, spin-polarised): 2.8 min on 16 vCPUs (AMD EPYC).", "Together these used 2.6 vCPU-hours."]}}